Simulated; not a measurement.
{"fragment": "TaCl5", "formula": "TaCl5", "covered_by": "H*, 21 in the cell, or 13.8 a nm²", "face": "TaSi₂(10-12)", "about": "Part of a network of reactions for the thermal atomic layer deposition of TaSi2 on itself. The slab was cut from the crystal at rev-vdW-DF2's lattice (a = 4.800, c = 6.586 Å), and is 7.6 Å thick, with its lowest 52% of atoms held and Si outermost. In rev-vdW-DF2 it had the lowest surface energy of 24 endings of 6 low-index faces that aren't polar, each in its smallest cell, at chemical potentials midway between those of the film's equilibria with its two neighbouring solids. In rev-vdW-DF2's tests of this slab with Cl, CO and an adatom, a finer k-mesh than the energies' moved an energy of adsorption by up to 0.009 eV (0.6%), a wider cell (where the site was the same) by 0.01 eV (0.7%), and more held layers by 0.06 eV (3.8%), where the percentages are of those energies' mean size.", "method": "Plane-wave PAW DFT in our DFT code. rev-vdW-DF2 made the structures and vibrations, from starts that learned potentials proposed, and r²SCAN+rVV10, optB88-vdW and RPBE are single points on those structures. optB88-vdW is close kin to rev-vdW-DF2, so their agreement shows little. RPBE has no dispersion, so it binds large fragments too weakly, to the slab and to each other. A star marks what is adsorbed. Energies are electronic, with no zero-point energy unless they say so. PET-MAD ran with D3 dispersion. The slab is Ta27Si60, with its lowest 45 atoms held, in a cell of 1.53 nm² by 27.5 Å, with a dipole correction. Its k-mesh is 2×2 shifted for structures and 3×3 shifted for energies, which are extrapolated from a Gaussian smearing of 0.2 eV. Each energy had a search for lower electronic states. rev-vdW-DF2's also tested for a magnet, and the other methods have spin only where it found one. In a bond or a structure the slab's atoms are marked (s) and the layer's (l), and z is from the slab's highest atom under the layer alone. Atoms count as bonded within 1.22 times the sum of their covalent radii plus 0.1 Å, and hollows of different stacking aren't told apart. Wavenumbers are with the slab held still, so by the reduced mass the stretch of a bond to one of its atoms is too low, by up to about half where that atom is much the lighter. The layer is held still too, so the stretch of a heavy atom's bond to one of its light atoms can be several times too low. The layer's copies are spectators, and whatever the equation names is added to them. Every structure has that same count, which stay whole on the slab but are arranged anew, and its energy is taken against the layer alone, as its own search arranged it, which needn't be the lowest way. What is added can squeeze the spectators into the rest of a small cell, which can cost more than on a wide face at this coverage. Only a metal atom that is added, bare or in a complex, may bond to spectators, and not if one of its ligands is their like. Any other bond to one counts as another species, and so as another step. Whether such a layer would form, or last at a process's temperature, isn't tested here.", "the_layer_alone_in_rev-vdW-DF2": {"copies_by_their_bonds": {"H to 1 Si and 1 Ta": 13, "H to 1 Si": 7, "H to 2 Ta": 1}}, "known_errors": ["Against 9 binding energies of H, O and small molecules on Ru, Rh and Ir, derived from measurements, the mean absolute error was 0.33 eV (29% of the mean size) in rev-vdW-DF2, 0.49 (43%) in r²SCAN+rVV10, 0.33 (29%) in optB88-vdW and 0.29 (25%) in RPBE. In rev-vdW-DF2, all of them were too strong. RPBE's error is mostly that of NH₃ and two alkanes, which it binds too weakly or not at all. In rev-vdW-DF2, 7 differences between them of over 0.2 eV (0.61 on average) were 25% off, and 100% had the right sign. So rev-vdW-DF2 missed our pass mark (0.2 eV and 25%, with differences under 50% off and 85% right in sign). Trends between faces are barely tested. No measured case had a halogen, a precursor or a large ligand, or was on Mo or a compound.", "In all 26 whole reactions that were checked against tabulated enthalpies (of metal halides, carbonyls and RuO₄), all four methods put the way from the gaseous precursor to the film too far uphill, by a mean 1.6 to 1.9 eV a molecule (47% to 57% of the mean size). Their spread doesn't show this error, and how it's shared among the steps is unknown.", "That check is of clean faces. Among spectators only two values were checked, water's binding among O on Ru and CO's barrier to burning among O on Rh (with 0.44 of a layer, against the measured 0.5), and the mean absolute error was 0.18 eV (20% of the mean size) in rev-vdW-DF2, 0.33 (37%) in r²SCAN+rVV10, 0.18 (21%) in optB88-vdW and 0.27 (30%) in RPBE. These are too few for a pass.", "A lower arrangement may exist. A fragment that is no step's reactant has seldom had such a start.", "Of 161 random states and tops on covered faces, a search twice as long from another seed found one lower by over 0.1 eV for 29 (18%), by 1.12 eV at most, and only a higher one for 25. It found one for 1 of the 2 that had none.", "In 14 random cases with no spin in the narrower cells, VASP's r²SCAN+rVV10 gave the saddles' heights over their two ends within 0.008 eV of this program's on average (1.0% of their mean size), and 0.04 eV at worst."], "search": "The learned potential PET-MAD relaxed 112 starts, and then 144 changes to the lowest. The starts brought the free molecule down onto the layer or into a hole in it, or took its poses from the clean face, so a lower form may lie behind a barrier. One more had DFT's state on the clean face, held while the spectators settled. Some were set aside, as it broke up (3 starts). Another learned potential relaxed the lowest again. DFT relaxed 7 of the proposed structures.", "reaction": "TaCl5(g) → TaCl5*", "its_energy_eV": {"covered": {"rev-vdW-DF2": -0.95, "r²SCAN+rVV10": -1.01, "optB88-vdW": -1.11, "RPBE": 0.15, "range": "1.26 eV, 157% of their mean size (0.16 eV without RPBE)", "signs": "differ, but only by RPBE's"}, "clean": {"rev-vdW-DF2": -1.81, "r²SCAN+rVV10": -1.86, "optB88-vdW": -1.66, "RPBE": -0.06}}, "rise_from_the_clean_face_eV": {"rev-vdW-DF2": 0.87, "r²SCAN+rVV10": 0.85, "optB88-vdW": 0.55, "RPBE": 0.21, "range": "0.66 eV, 106% of their mean size (0.32 eV without RPBE)", "signs": "agree"}, "entrance": "PET-MAD pressed the molecule through the layer onto the slab and lifted it off in several ways, and DFT relaxed only the highest point of the lowest one or two, with the height of its centre held and springs that keep its bonds from stretching far, which can raise it. A point whose layer then moved by over 0.8 Å is passed over, so the easiest way in may be lower. It lay 4.4 Å from the slab, and at -0.31 eV against the free molecule in rev-vdW-DF2. So no clear barrier over the gas was seen, but the potential may hide one further in. The layer moved by up to 0.3 Å in that relaxation, so a point further in may lie higher.", "in_rev-vdW-DF2": {"bonded": "no bond to the slab; Ta to a spectator's H", "bonded_on_the_clean_face": "Ta to 5 Si and 2 Ta; Cl to 1 Si (×2); Cl to 1 Ta (×2)", "bonds_to_the_slab_Å": "none, and the nearest contact is 3.54 Å", "own_bonds_Å": {"Ta1–Cl2": 2.34, "Ta1–Cl3": 2.33, "Ta1–Cl4": 2.34, "Ta1–Cl5": 2.34, "Ta1–Cl6": 2.27}, "bader_charge_e": -0.17, "bader_charges_e": {"Ta1": 2.4, "Cl2": -0.53, "Cl3": -0.52, "Cl4": -0.52, "Cl5": -0.53, "Cl6": -0.47}, "work_function_eV": {"the_layer_alone": 4.7, "with_it": 5.17}, "wavenumbers_cm-1": "13 21 28 55 60 62 77 121 123 142 144 147 190 303 335 337 362 384", "to_the_nearest_spectators_Å": ["Ta1–H(l) 2.00", "Cl4–H(l) 2.86", "Cl5–H(l) 2.91"], "structure_Å": "Ta1 0.00 0.00 3.06; Cl2 0.45 2.27 2.69; Cl3 -2.27 0.51 2.89; Cl4 -0.56 -2.22 2.60; Cl5 2.19 -0.48 2.39; Cl6 0.25 -0.10 5.32; H(l) -0.15 0.05 1.07; H(l) 1.27 -3.29 0.69; H(l) 1.55 -1.29 -0.33"}, "notes": ["TaCl5* is bound differently on the clean face (Ta to 5 Si and 2 Ta; Cl to 1 Si (×2); Cl to 1 Ta (×2)), so the two faces' values are of unlike states."], "run_times": ["a search for a fragment's layers with the learned potential PET-MAD (123 atoms): 3,215 s on 16 vCPUs (AMD EPYC).", "anneals by molecular dynamics, and relaxations with a learned potential, and not DFT (108 atoms): 115 s on one shared H100.", "relaxations with a learned potential, and not DFT, 2 runs (108 to 114 atoms): 1 to 2 s each on one shared H100.", "rev-vdW-DF2 relaxation of a slab in our DFT code, 11 runs (108 to 114 atoms): 78 to 772 s each on 16 vCPUs (AMD EPYC, Intel Xeon).", "rev-vdW-DF2 single point on a slab in our DFT code, with a search for lower electronic states, 5 runs (108 to 114 atoms): 32 to 783 s each on 16 vCPUs (AMD EPYC, Intel Xeon).", "a search for a fragment's poses with the learned potential PET-MAD (93 atoms): 1,652 s on 16 vCPUs (AMD EPYC).", "a search for a fragment's poses among spectators with the learned potential PET-MAD (114 atoms): 1,238 s on 16 vCPUs (AMD EPYC).", "a search for spectators' places around a held fragment with the learned potential PET-MAD (114 atoms): 254 s on 16 vCPUs (AMD EPYC).", "r²SCAN+rVV10 single point on a slab in our DFT code, with a search for lower electronic states, 3 runs (108 to 114 atoms): 228 to 338 s each on 16 vCPUs (AMD EPYC, Intel Xeon).", "optB88-vdW single point on a slab in our DFT code, with a search for lower electronic states, 3 runs (108 to 114 atoms): 119 to 131 s each on 16 vCPUs (Intel Xeon).", "RPBE single point on a slab in our DFT code, with a search for lower electronic states, 3 runs (108 to 114 atoms): 64 to 206 s each on 16 vCPUs (AMD EPYC, Intel Xeon).", "rev-vdW-DF2 force constants of an adsorbate by finite differences in our DFT code (114 atoms): 1,682 s on 16 vCPUs (Intel Xeon).", "rev-vdW-DF2 relaxation with a molecule's height held in our DFT code, with the learned potential PET-MAD choosing the steps, 2 runs (114 atoms): 217 to 337 s each on 16 vCPUs (AMD EPYC, Intel Xeon)."]}